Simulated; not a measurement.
{"formula": "Hf2CoRh", "space_group": "Fm-3m", "property": "Bader charges", "method": {"name": "r²SCAN, with Bader's analysis of the density", "program": "our DFT code", "known_error": "In our tests on over 100 crystals, our DFT code's and VASP's mean charges of an element differed by 0.01 e in the median, and by about 0.3 e at most, in perchlorates, where our DFT code's match a calculation with all the electrons."}, "notes": ["A Bader charge is not an oxidation state: in a salt it's usually smaller, and in an alloy it also counts how the atoms share the space.", "Our own script averages the atoms' charges, and gives any maximum of the density on a bond between two like atoms of a non-metal or metalloid to those atoms.", "Electrons between the atoms, as in an electride, count as an atom's unless the density has a maximum there.", "The values leave out spin–orbit coupling.", "The remaining notes are on the crystal's structure and ground state.", "r²SCAN puts the magnetic metals Cr, Fe and Co too low in energy beside many of their compounds, so one that has been made can seem unstable, most of all where that element is among its competing phases.", "r²SCAN can give a metal moments that are too large, or that the real one lacks, and can choose the wrong order."], "caution": "The crystal's structure or ground state is in some doubt; see the notes after the results.", "structure": {"cell": {"a": 6.441}, "sites": [["Hf", "8c", 0.25, 0.25, 0.25], ["Co", "4a", 0, 0, 0], ["Rh", "4b", 0.5, 0.5, 0.5]], "relaxed_in": "r²SCAN", "starting_structure": "a calculated one from the Alexandria database"}, "values": {"mean_charges_e": {"Hf": 1.51, "Co": -1.02, "Rh": -2.0}, "mean_basin_volumes_Å3": {"Hf": 13.7, "Co": 16.8, "Rh": 22.5}}, "ground_state": {"method": "r²SCAN", "program": "our DFT code", "energy_above_hull_meV_per_atom": 57, "magnetic_order": "antiferromagnetic"}, "notes_on_the_results": {"notes": ["The remaining notes are on the crystal's structure and ground state.", "A non-collinear magnetic order, of which none was calculated, is likely to be lower.", "In its magnetic order, a distortion strains the crystal by up to 1.8% and shifts atoms by up to 0.01 Å, which is averaged out in the structure that is given."]}, "run_times": {"this_property": ["Our DFT code, r²SCAN single point with Bader charges (16 atoms, 324 k-points, spin-polarised): 53 s on 16 vCPUs (Intel Xeon)."]}}